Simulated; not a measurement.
{"formula": "Cd3Ga2Cl8", "space_group": "C2/m", "property": "orbital make-up of the electronic states", "method": {"name": "r²SCAN+rVV10, with Löwdin's projections of the states", "program": "our DFT code", "known_error": "In our tests on 61 crystals, our DFT code and VASP agreed within 0.05 eV on a centre and 1 point on a share nine times in ten, but another choice of orbitals often changes a share by 10 to 60% of itself, and typically moves a centre by 0.1 eV, or by 0.3 for an early metal's d and 0.7 for a metal's p."}, "notes": ["Our DFT code projects the states on free atoms' orbitals, made orthogonal by Löwdin's method, and our own script averages over energy, so counts and shares are approximate.", "A shell's centre is the mean energy of the middle 80% of its filled states, over all its element's atoms, and its marks are the means around their 10% and 90% points. Its count includes its share of the bonds, so a formally empty shell has one too.", "In our tests against measurement (in arXiv:1505.05245 and arXiv:2007.11150), r²SCAN put the d states of Zn and Cd 1.6 to 3.2 eV too high.", "Energies are from the valence-band top, and states are counted down to −17 eV. A shell may have gaps between its marks, so its centre is a mean and needn't be a level. Weight in a distant band can pull a mark far out, and the centre too.", "The shares of the highest filled and the lowest empty state are means over any states that are degenerate with them. Those within 0.3 eV can differ, since a flatter band nearby can outweigh that state.", "The remaining notes are on the crystal's structure and ground state.", "The gap of a halide in r²SCAN+rVV10 is typically 25 to 35% too narrow, by our tests."], "caution": "Some of these results are doubtful; see the notes after them.", "structure": {"cell": {"a": 13.896, "b": 7.727, "c": 6.608, "beta": 90.26}, "sites": [["Cd", "2a", 0, 0, 0], ["Cd", "4h", 0, 0.2555, 0.5], ["Ga", "4i", 0.2863, 0, 0.9911], ["Cl", "4i", 0.1044, 0, 0.3367], ["Cl", "4i", 0.3885, 0, 0.641], ["Cl", "8j", 0.1048, 0.24, 0.8289]], "relaxed_in": "r²SCAN+rVV10", "starting_structure": "a calculated one from the Alexandria database"}, "values": {"filled_shells": {"Cd 4d": {"electrons_per_atom": 10.0, "centre_eV": -7.63, "lower_mark_eV": -7.9, "upper_mark_eV": -7.1}, "Ga 4s": {"electrons_per_atom": 1.9, "centre_eV": -2.45, "lower_mark_eV": -5.1, "upper_mark_eV": -0.1}, "Ga 4p": {"electrons_per_atom": 0.8, "centre_eV": null, "lower_mark_eV": null, "upper_mark_eV": -1.4}, "Cl 3p": {"electrons_per_atom": 5.6, "centre_eV": -2.6, "lower_mark_eV": -4.6, "upper_mark_eV": -1.4}}, "shares_within_0.3_eV_of_the_valence_band_top_percent": {"Cl 3p": 50, "Ga 4s": 43, "Ga 4p": 3, "Cd 4d": 1, "the rest": 2}, "shares_within_0.3_eV_of_the_conduction_band_bottom_percent": {"Ga 4p": 45, "Cl 3p": 11, "the rest": 43}, "shares_of_the_highest_filled_state_percent": {"Cl 3p": 54, "Ga 4s": 40, "Ga 4p": 3, "Cd 4d": 2, "the rest": 2}, "shares_of_the_lowest_empty_state_percent": {"Ga 4p": 48, "Cl 3p": 10, "the rest": 41}}, "ground_state": {"method": "r²SCAN+rVV10", "program": "our DFT code", "energy_above_hull_meV_per_atom": 86, "magnetic_order": "none"}, "notes_on_the_results": {"notes": ["Part of Ga 4p lies far down, among the s bands, which pull its lower mark down to −15.0 eV, and can pull its centre too, which comes out at −5.27 eV, so neither is given as a value.", "The rest of the states lies in shells that aren't named, such as most elements' outer s, or in no orbital, as between the atoms. At the conduction-band bottom it is so large that the named shells are a poor description. Most metals' empty p shells aren't projected on, so their neighbours' counts and shares take in part of that weight."]}, "run_times": {"this_property": ["Our DFT code, r²SCAN+rVV10 single point with density of states (13 atoms, 4×4×4 k-mesh, 576-point k-mesh for the density of states): 42 s on 16 vCPUs (Intel Xeon)."]}}